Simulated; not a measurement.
{"formula": "NiTi4S8", "space_group": "C2/m", "property": "magnetic ground state among collinear orders", "method": {"name": "r²SCAN", "program": "dft", "known_error": "On metals of V to Ni other than oxides and halides in our tests, it told rightly whether a magnet has a net moment or is an antiferromagnet in 82 of 96, made strong magnets' net moments 14% too large on average, and gave moments to 13 of 22 that have no magnetic order."}, "notes": ["The moments are spins alone, and a site's is that within a sphere whose radius is about 0.4 of its atom's shortest bond.", "A label such as Ti2 counts that element's sites, in the structure's order.", "Without a U, r²SCAN can turn an insulating sulfide or selenide with moments into a metal, as r²SCAN did GaV₄S₈ in our tests, though most such metals had no gap in HSE06 either.", "r²SCAN can give a metal moments that are too large, or that the real one lacks, and can choose the wrong order."], "caution": "Some of these results are doubtful; see the notes after them.", "structure": {"cell": {"a": 11.406, "b": 6.829, "c": 8.161, "beta": 133.81}, "sites": [["Ni", "2a", 0, 0, 0], ["Ti", "4h", 0, 0.2585, 0.5], ["Ti", "4i", 0.2598, 0, 0.0029], ["S", "4i", 0.0334, 0, 0.3258], ["S", "4i", 0.4551, 0, 0.6643], ["S", "8j", 0.2066, 0.2446, 0.1669]], "relaxed_in": "r²SCAN", "starting_structure": "a calculated one from the Materials Project"}, "values": {"magnetic_order": "antiferromagnetic", "kind_of_order_is_decided_in_this_method": true, "net_moment_μB_per_formula_unit": 0.0, "site_moments_μB": {"Ni": [0.97, -0.97], "Ti2": [0.15, -0.15], "S1": [0.03, -0.03], "S3": [0.03, -0.03]}, "list_of_orders": [{"order": "the ground state's order (spins opposed in none of the Ni–Ni pairs at 6.64 Å, all at 6.82 Å and none at 6.83 Å)", "energy_meV_per_magnetic_atom": -5.7}, {"order": "spins opposed in all of the Ni–Ni pairs at 6.64 Å, all at 6.82 Å and none at 6.83 Å", "energy_meV_per_magnetic_atom": -2.3}, {"order": "parallel spins", "energy_meV_per_magnetic_atom": 0}, {"order": "spins opposed in half of the Ni–Ni pairs at 6.64 Å, half at 6.82 Å and all at 6.83 Å", "energy_meV_per_magnetic_atom": 6.1}]}, "ground_state": {"method": "r²SCAN", "program": "dft", "energy_above_hull_meV_per_atom": 0}, "notes_on_the_results": {"notes": ["By their coarse meshes of k-points, the list's energies can be several meV off.", "Spins are parallel out to 6.65 Å, and opposed in all of the Ni–Ni pairs at 6.81 Å and in none at 6.83 Å. The spins form alternating (001) layers, 5.9 Å apart.", "This is the lowest state found from six collinear starts. The list's distances and energies, per Ni, are from rougher runs with fewer k-points, on the structure relaxed from parallel spins. With the two compared states relaxed and with the full k-points, this state lies 6.8 meV per Ni below parallel spins. The list leaves out the state without moments, which lies at +88."]}}